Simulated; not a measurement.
{"formula": "YRhAgAu", "space_group": "Pmmm", "property": "Bader charges", "method": {"name": "r²SCAN, with Bader's analysis of the density", "program": "our DFT code", "known_error": "In our tests on over 100 crystals, our DFT code's and VASP's mean charges of an element differed by 0.01 e in the median, and by about 0.3 e at most, in perchlorates, where our DFT code's match a calculation with all the electrons."}, "notes": ["A Bader charge is not an oxidation state: in a salt it's usually smaller, and in an alloy it also counts how the atoms share the space.", "Our own script averages the atoms' charges, and gives any maximum of the density on a bond between two like atoms of a non-metal or metalloid to those atoms.", "Electrons between the atoms, as in an electride, count as an atom's unless the density has a maximum there.", "The values leave out spin–orbit coupling."], "values": {"mean_charges_e": {"Y": 1.73, "Rh": -0.69, "Ag": -0.21, "Au": -0.83}, "mean_basin_volumes_Å3": {"Y": 13.4, "Rh": 19.8, "Ag": 17.7, "Au": 21.7}}, "structure": {"cell": {"a": 4.002, "b": 4.095, "c": 4.428}, "sites": [["Y", "1a", 0, 0, 0], ["Rh", "1f", 0.5, 0.5, 0], ["Ag", "1g", 0, 0.5, 0.5], ["Au", "1d", 0.5, 0, 0.5]], "relaxed_in": "r²SCAN", "starting_structure": "a calculated one from the Alexandria database"}, "ground_state": {"method": "r²SCAN", "program": "our DFT code", "energy_above_hull_meV_per_atom": 58, "magnetic_order": "none"}, "run_times": {"this_property": ["Our DFT code, r²SCAN single point with Bader charges (4 atoms, 2,904 k-points): 30 s on 4 vCPUs (AMD EPYC)."]}}